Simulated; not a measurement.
{"pair": "H–He", "atomic_numbers": [1, 2], "series": ["Short-range repulsion between H and another atom", "Short-range repulsion between He and another atom"], "about": "The energy of two neutral atoms as they're pushed together, over that of the separate atoms in the same method. It sets how an ion scatters and slows in plasma etching, sputtering and implantation. Each value is that of the lowest electronic state found with the nuclei at rest. A real collision can be too fast to stay in that state, and can eject electrons, and in a solid the neighbours change the last few eV.", "method": "All-electron calculations in PySCF, spin-unrestricted, with scalar relativity (spin-free X2C), Gaussian nuclei, density fitting and no spin–orbit coupling. The basis is Dyall's uncontracted all-electron triple-zeta one, to which we added even-tempered diffuse functions, and d and f functions in its gaps. It has no counterpoise correction. Of the functionals, r²SCAN is the main one, and only ωB97M-V has a term for dispersion.", "search": "At each distance r²SCAN searched the spins and the numbers of filled σ, π, δ and φ orbitals, in the like double-zeta basis, with real orbitals and the symmetry C2v. It moved one electron at a time, tried the neighbouring distances' configurations and orbitals, and tried opposite spins on the two atoms. The other methods ranked up to twelve of its configurations within 2 eV of its lowest, in that basis. Its own lowest few and each of theirs were then run in the triple-zeta basis, where each method gives its lowest. They all start from r²SCAN's orbitals, so they can miss a state that it puts higher or lacks, as where Hartree–Fock would part the two spins further, or slide into another of the same symmetry. No solution's stability was tested, so one may be a saddle point, and too high. For each free atom, up to eight within 2 eV were run in every method. A d-block atom was also run from every high-spin filling of its s and d orbitals, and of their hybrids. Under about 100 eV, Hartree–Fock then made a like search of its own for the pair, and gives the lower of its two results. MP2 and CCSD(T) weren't run on that search's states.", "correlated_methods": "CCSD(T) is unrestricted MP2 in the triple-zeta basis, plus the difference between CCSD(T) and MP2 in the double-zeta one, without its highest empty orbitals. For the pair it's the lowest over the configurations that are lowest in r²SCAN, ωB97M-V or MP2. A run with an amplitude over 0.6 has broken down, and isn't counted, for the pair or for an atom. CCSD(T) also needs the same Hartree–Fock determinant in both bases. So under 100 eV it isn't given where a jump in the difference between their MP2 correlation energies suggests otherwise, as at about 0.2% of points. MP2 and CCSD(T) correlate all 3 electrons.", "formulas": "ZBL, Kr–C and Molière aren't calculations of this pair. They're the general screened Coulomb formulas that simulators of sputtering and implantation use, with the last two on Firsov's screening length, as in SDTrimSP's manual (Mutzke et al., report IPP 2019-02).", "numerical_checks": "A sample of 89 pairs was searched again, about twice as widely. Atoms with open d shells are the hardest to search, and there is one such atom in 39 of those pairs, and two in 14. Of the sample's 1845 distances, the second search was over 0.05 eV lower at 5 (at worst by 0.08 eV, for Mg–La at 2.2 Å, or 4% of its energy of 2.11 eV), and the first at 4 (at worst by 0.12 eV, for Br–Zr at 2 Å, or 7.1% of its energy of -1.67 eV). At 24 test geometries of 12 pairs, a much finer grid, exact integrals on the same density, and dropping fewer nearly dependent functions each moved r²SCAN's repulsion by at most 0.004 eV, and at most 0.7%.", "lab_check": "This sort of pair hasn't been checked against measurements, which we have only for pairs of noble gases. Pairs of noble gases missed our check against 26 curves of 14 pairs, which were fitted to the scattering of fast beams between 1954 and 1974, and mostly come from one review (Leonas, Sov. Phys. Usp. 15, 266 (1973)). At the middles of those curves, from 0.4 to 78 eV, r²SCAN's closest approach is off by a mean 5.4% (the mark was 5%, the signed mean is +3.7% and the worst 13%), CCSD(T)'s by 5.4% and the ZBL formula's by 9.7%. In its changes between pairs, of a mean 0.61 Å, r²SCAN is off by 21% (the mark was a third), with the right sign in 219 of the 222 over 0.1 Å.", "doubts": ["Some of these results are doubtful; see the notes after them."], "free_atoms_in_r²SCAN": {"H": {"spin": 1, "highest_filled_level_eV": -8.03}, "He": {"spin": 0, "highest_filled_level_eV": -16.54}}, "energies_eV": [{"distance_Å": 0.05, "r²SCAN": 468.7, "LDA": 469.8, "PBE0": 468.8, "Hartree–Fock": 468.7, "MP2": 468.7, "CCSD(T)": 468.7, "ZBL": 448.4, "Kr–C": 479.3, "Molière": 460.1}, {"distance_Å": 0.07, "r²SCAN": 306.8, "LDA": 307.8, "PBE0": 306.9, "ωB97M-V": 308.4, "Hartree–Fock": 306.8, "MP2": 306.8, "CCSD(T)": 306.8, "ZBL": 293.0, "Kr–C": 319.5, "Molière": 304.9}, {"distance_Å": 0.1, "r²SCAN": 188.0, "LDA": 188.9, "PBE0": 188.1, "ωB97M-V": 187.8, "Hartree–Fock": 188.0, "MP2": 188.0, "CCSD(T)": 188.0, "ZBL": 181.1, "Kr–C": 202.5, "Molière": 192.6}, {"distance_Å": 0.125, "r²SCAN": 134.5, "LDA": 135.3, "PBE0": 134.6, "Hartree–Fock": 134.5, "MP2": 134.5, "CCSD(T)": 134.5, "ZBL": 131.5, "Kr–C": 149.7, "Molière": 142.3}, {"distance_Å": 0.15, "r²SCAN": 100.3, "LDA": 101.0, "PBE0": 100.3, "ωB97M-V": 100.1, "Hartree–Fock": 100.3, "MP2": 100.2, "CCSD(T)": 100.3, "ZBL": 99.94, "Kr–C": 115.6, "Molière": 110.0}, {"distance_Å": 0.2, "r²SCAN": 60.42, "LDA": 60.9, "PBE0": 60.43, "ωB97M-V": 60.26, "Hartree–Fock": 60.37, "MP2": 60.34, "CCSD(T)": 60.39, "ZBL": 63.11, "Kr–C": 75.1, "Molière": 71.67}, {"distance_Å": 0.25, "r²SCAN": 39.18, "LDA": 39.47, "PBE0": 39.17, "ωB97M-V": 39.04, "Hartree–Fock": 39.13, "MP2": 39.09, "CCSD(T)": 39.14, "ZBL": 43.01, "Kr–C": 52.58, "Molière": 50.28}, {"distance_Å": 0.3, "r²SCAN": 26.85, "LDA": 26.98, "PBE0": 26.82, "Hartree–Fock": 26.81, "MP2": 26.77, "CCSD(T)": 26.81, "ZBL": 30.8, "Kr–C": 38.67, "Molière": 37.03}, {"distance_Å": 0.35, "r²SCAN": 19.3, "LDA": 19.29, "PBE0": 19.26, "ωB97M-V": 19.2, "Hartree–Fock": 19.29, "MP2": 19.24, "CCSD(T)": 19.27, "ZBL": 22.83, "Kr–C": 29.47, "Molière": 28.26}, {"distance_Å": 0.4, "r²SCAN": 14.47, "LDA": 14.36, "PBE0": 14.44, "ωB97M-V": 14.42, "Hartree–Fock": 14.53, "MP2": 14.46, "CCSD(T)": 14.48, "ZBL": 17.38, "Kr–C": 23.06, "Molière": 22.16}, {"distance_Å": 0.45, "r²SCAN": 11.24, "LDA": 11.05, "PBE0": 11.23, "ωB97M-V": 11.25, "Hartree–Fock": 11.41, "MP2": 11.32, "CCSD(T)": 11.33, "ZBL": 13.5, "Kr–C": 18.42, "Molière": 17.76}, {"distance_Å": 0.5, "r²SCAN": 8.986, "LDA": 8.74, "PBE0": 8.999, "ωB97M-V": 9.027, "Hartree–Fock": 9.276, "MP2": 9.147, "CCSD(T)": 9.144, "ZBL": 10.67, "Kr–C": 14.97, "Molière": 14.49}, {"distance_Å": 0.6, "r²SCAN": 6.125, "LDA": 5.813, "PBE0": 6.16, "ωB97M-V": 6.203, "Hartree–Fock": 6.588, "MP2": 6.4, "CCSD(T)": 6.376, "ZBL": 6.934, "Kr–C": 10.26, "Molière": 10.08}, {"distance_Å": 0.7, "r²SCAN": 4.418, "LDA": 4.099, "PBE0": 4.462, "ωB97M-V": 4.522, "Hartree–Fock": 4.935, "MP2": 4.722, "CCSD(T)": 4.686, "ZBL": 4.704, "Kr–C": 7.318, "Molière": 7.325}, {"distance_Å": 0.8, "r²SCAN": 3.271, "LDA": 2.979, "PBE0": 3.32, "ωB97M-V": 3.396, "Hartree–Fock": 3.768, "MP2": 3.562, "CCSD(T)": 3.52, "ZBL": 3.299, "Kr–C": 5.369, "Molière": 5.507}, {"distance_Å": 0.9, "r²SCAN": 2.441, "LDA": 2.192, "PBE0": 2.497, "ωB97M-V": 2.582, "Hartree–Fock": 2.887, "MP2": 2.704, "CCSD(T)": 2.663, "ZBL": 2.376, "Kr–C": 4.029, "Molière": 4.248}, {"distance_Å": 1.0, "r²SCAN": 1.824, "LDA": 1.616, "PBE0": 1.884, "ωB97M-V": 1.971, "Hartree–Fock": 2.207, "MP2": 2.051, "CCSD(T)": 2.014, "ZBL": 1.75, "Kr–C": 3.079, "Molière": 3.342}, {"distance_Å": 1.1, "r²SCAN": 1.362, "LDA": 1.188, "PBE0": 1.42, "ωB97M-V": 1.507, "Hartree–Fock": 1.679, "MP2": 1.551, "CCSD(T)": 1.52, "ZBL": 1.312, "Kr–C": 2.389, "Molière": 2.67}, {"distance_Å": 1.2, "r²SCAN": 1.015, "LDA": 0.868, "PBE0": 1.068, "ωB97M-V": 1.152, "Hartree–Fock": 1.271, "MP2": 1.168, "CCSD(T)": 1.141, "ZBL": 0.999, "Kr–C": 1.877, "Molière": 2.159}, {"distance_Å": 1.3, "r²SCAN": 0.754, "LDA": 0.629, "PBE0": 0.8, "ωB97M-V": 0.881, "Hartree–Fock": 0.957, "MP2": 0.874, "CCSD(T)": 0.853, "ZBL": 0.771, "Kr–C": 1.493, "Molière": 1.764}, {"distance_Å": 1.4, "r²SCAN": 0.558, "LDA": 0.451, "PBE0": 0.597, "ωB97M-V": 0.674, "Hartree–Fock": 0.717, "MP2": 0.65, "CCSD(T)": 0.633, "ZBL": 0.601, "Kr–C": 1.198, "Molière": 1.452}, {"distance_Å": 1.5, "r²SCAN": 0.411, "LDA": 0.318, "PBE0": 0.443, "ωB97M-V": 0.515, "Hartree–Fock": 0.533, "MP2": 0.481, "CCSD(T)": 0.467, "ZBL": 0.473, "Kr–C": 0.971, "Molière": 1.204}, {"distance_Å": 1.6, "r²SCAN": 0.301, "LDA": 0.221, "PBE0": 0.327, "ωB97M-V": 0.394, "Hartree–Fock": 0.395, "MP2": 0.353, "CCSD(T)": 0.343, "ZBL": 0.376, "Kr–C": 0.793, "Molière": 1.003}, {"distance_Å": 1.8, "r²SCAN": 0.158, "LDA": 0.098, "PBE0": 0.175, "ωB97M-V": 0.231, "Hartree–Fock": 0.214, "MP2": 0.187, "CCSD(T)": 0.18, "ZBL": 0.242, "Kr–C": 0.54, "Molière": 0.706}, {"distance_Å": 2.0, "r²SCAN": 0.082, "LDA": 0.036, "PBE0": 0.091, "ωB97M-V": 0.135, "Hartree–Fock": 0.113, "MP2": 0.096, "CCSD(T)": 0.092, "ZBL": 0.16, "Kr–C": 0.376, "Molière": 0.504}, {"distance_Å": 2.2, "r²SCAN": 0.041, "LDA": 0.006, "PBE0": 0.046, "ωB97M-V": 0.078, "Hartree–Fock": 0.059, "MP2": 0.048, "CCSD(T)": 0.045, "ZBL": 0.108, "Kr–C": 0.267, "Molière": 0.363}], "closest_approach": {"about": "The turning point of a head-on collision with that energy in the centre-of-mass frame, by interpolating each method's energies.", "values": [{"energy_eV": 1, "distance_Å": {"r²SCAN": 1.205, "LDA": 1.155, "PBE0": 1.223, "ωB97M-V": 1.253, "Hartree–Fock": 1.285, "MP2": 1.254, "CCSD(T)": 1.246, "ZBL": 1.2, "Kr–C": 1.486, "Molière": 1.602}, "formulas'_errors_in_%_of_r²SCAN's_distance": {"ZBL": -0.5, "Kr–C": 23.3, "Molière": 32.9}, "of_the_methods_but_Hartree–Fock": {"spread_in_%_of_r²SCAN's_distance": 8.2, "against_ZBL": "they disagree on the sign"}}, {"energy_eV": 3, "distance_Å": {"r²SCAN": 0.829, "LDA": 0.798, "PBE0": 0.835, "ωB97M-V": 0.845, "Hartree–Fock": 0.886, "MP2": 0.862, "CCSD(T)": 0.857, "ZBL": 0.828, "Kr–C": 1.01, "Molière": 1.047}, "formulas'_errors_in_%_of_r²SCAN's_distance": {"ZBL": -0.1, "Kr–C": 21.8, "Molière": 26.3}, "of_the_methods_but_Hartree–Fock": {"spread_in_%_of_r²SCAN's_distance": 7.8, "against_ZBL": "they disagree on the sign"}}, {"energy_eV": 10, "distance_Å": {"r²SCAN": 0.4754, "LDA": 0.4707, "PBE0": 0.4755, "ωB97M-V": 0.476, "Hartree–Fock": 0.481, "MP2": 0.4782, "CCSD(T)": 0.4783, "ZBL": 0.514, "Kr–C": 0.607, "Molière": 0.602}, "formulas'_errors_in_%_of_r²SCAN's_distance": {"ZBL": 8.2, "Kr–C": 27.8, "Molière": 26.7}, "of_the_methods_but_Hartree–Fock": {"spread_in_%_of_r²SCAN's_distance": 1.6, "against_ZBL": "all stop the atoms closer together"}}, {"energy_eV": 30, "distance_Å": {"r²SCAN": 0.2846, "LDA": 0.2854, "PBE0": 0.2845, "ωB97M-V": 0.2839, "Hartree–Fock": 0.2844, "MP2": 0.2842, "CCSD(T)": 0.2844, "ZBL": 0.3042, "Kr–C": 0.3465, "Molière": 0.3385}, "formulas'_errors_in_%_of_r²SCAN's_distance": {"ZBL": 6.9, "Kr–C": 21.8, "Molière": 18.9}, "of_the_methods_but_Hartree–Fock": {"spread_in_%_of_r²SCAN's_distance": 0.5, "against_ZBL": "all stop the atoms closer together"}}, {"energy_eV": 100, "distance_Å": {"r²SCAN": 0.1503, "LDA": 0.1509, "PBE0": 0.1503, "ωB97M-V": 0.1501, "Hartree–Fock": 0.1502, "MP2": 0.1502, "CCSD(T)": 0.1502, "ZBL": 0.1499, "Kr–C": 0.1656, "Molière": 0.1602}, "formulas'_errors_in_%_of_r²SCAN's_distance": {"ZBL": -0.2, "Kr–C": 10.2, "Molière": 6.6}, "of_the_methods_but_Hartree–Fock": {"spread_in_%_of_r²SCAN's_distance": 0.5, "against_ZBL": "all stop the atoms farther apart"}}, {"energy_eV": 300, "distance_Å": {"r²SCAN": 0.0712, "LDA": 0.0714, "PBE0": 0.0712, "ωB97M-V": 0.0715, "Hartree–Fock": 0.0712, "MP2": 0.0712, "CCSD(T)": 0.0712, "ZBL": 0.0687, "Kr–C": 0.0736, "Molière": 0.0709}, "formulas'_errors_in_%_of_r²SCAN's_distance": {"ZBL": -3.5, "Kr–C": 3.4, "Molière": -0.4}, "of_the_methods_but_Hartree–Fock": {"spread_in_%_of_r²SCAN's_distance": 0.4, "against_ZBL": "all stop the atoms farther apart"}}]}, "momentum_transfer_cross_section": {"about": "The classical scattering integral of 1 − cos θ over the impact area, at that energy in the centre-of-mass frame, by our own quadrature. A calculated curve counts only where it's positive, so the pair's attraction is left out. The nuclear stopping is the energy that the moving atom loses to one at rest, integrated over the impact area, and so is that area times half its loss in a head-on collision. It's for the elements' mean masses, and leaves out electronic stopping.", "values": [{"energy_eV": 100, "area_Å²": {"r²SCAN": 0.119, "LDA": 0.12, "PBE0": 0.119, "ωB97M-V": 0.119, "Hartree–Fock": 0.12, "MP2": 0.119, "CCSD(T)": 0.119, "ZBL": 0.128, "Kr–C": 0.162, "Molière": 0.154}, "formulas'_errors_in_%_of_r²SCAN's_area": {"ZBL": 7.3, "Kr–C": 36.1, "Molière": 29.1}, "nuclear_stopping": {"H on He": {"energy_in_the_laboratory_eV": 125, "eV_Å²": {"r²SCAN": 4.8, "ZBL": 5.15}}, "He on H": {"energy_in_the_laboratory_eV": 497, "eV_Å²": {"r²SCAN": 19.1, "ZBL": 20.5}}}}, {"energy_eV": 300, "area_Å²": {"r²SCAN": 0.0329, "LDA": 0.0331, "PBE0": 0.0329, "Hartree–Fock": 0.0329, "MP2": 0.0329, "CCSD(T)": 0.0329, "ZBL": 0.0324, "Kr–C": 0.0391, "Molière": 0.0366}, "formulas'_errors_in_%_of_r²SCAN's_area": {"ZBL": -1.5, "Kr–C": 18.8, "Molière": 11.1}, "nuclear_stopping": {"H on He": {"energy_in_the_laboratory_eV": 376, "eV_Å²": {"r²SCAN": 3.97, "ZBL": 3.91}}, "He on H": {"energy_in_the_laboratory_eV": 1491, "eV_Å²": {"r²SCAN": 15.8, "ZBL": 15.5}}}}]}, "electronic_states": {"about": "In r²SCAN. The screening is the energy as a share of the bare nuclei's repulsion. The spin is the excess of electrons with one spin over those with the other, or 2S. Where S² is well over S(S + 1), the determinant mixes several spin states, and its spin needn't be the true ground state's. Other methods' spins are given where their lowest configuration's differs. A dipole is positive if the second atom's end is. The next configuration's energy is over the lowest's, and is given only where one that was run lies within 1 eV. It has to differ in its numbers of σ, π, δ or φ electrons, or of doubly filled orbitals.", "values": [{"distance_Å": 0.05, "screening": 0.814, "electrons": "3 σ", "spin": 1, "S²": 0.75, "highest_filled_level_eV": -3.24, "dipole_D": -0.01, "starts_tried": 5}, {"distance_Å": 0.07, "screening": 0.746, "electrons": "3 σ", "spin": 1, "S²": 0.75, "highest_filled_level_eV": -3.23, "dipole_D": 0.01, "starts_tried": 6}, {"distance_Å": 0.1, "screening": 0.653, "electrons": "3 σ", "spin": 1, "S²": 0.75, "highest_filled_level_eV": -3.2, "dipole_D": 0.04, "starts_tried": 6}, {"distance_Å": 0.125, "screening": 0.584, "electrons": "3 σ", "spin": 1, "S²": 0.75, "highest_filled_level_eV": -3.17, "dipole_D": 0.08, "starts_tried": 6}, {"distance_Å": 0.15, "screening": 0.522, "electrons": "3 σ", "spin": 1, "S²": 0.75, "highest_filled_level_eV": -3.15, "dipole_D": 0.14, "starts_tried": 6}, {"distance_Å": 0.2, "screening": 0.42, "electrons": "3 σ", "spin": 1, "S²": 0.75, "highest_filled_level_eV": -3.1, "dipole_D": 0.34, "starts_tried": 6}, {"distance_Å": 0.25, "screening": 0.34, "electrons": "3 σ", "spin": 1, "S²": 0.75, "highest_filled_level_eV": -3.04, "dipole_D": 0.73, "starts_tried": 6}, {"distance_Å": 0.3, "screening": 0.28, "electrons": "3 σ", "spin": 1, "S²": 0.75, "highest_filled_level_eV": -2.96, "dipole_D": 1.45, "starts_tried": 6}, {"distance_Å": 0.35, "screening": 0.235, "electrons": "3 σ", "spin": 1, "S²": 0.75, "highest_filled_level_eV": -2.84, "dipole_D": 2.55, "starts_tried": 6}, {"distance_Å": 0.4, "screening": 0.201, "electrons": "3 σ", "spin": 1, "S²": 0.75, "highest_filled_level_eV": -2.65, "dipole_D": 3.9, "starts_tried": 6}, {"distance_Å": 0.45, "screening": 0.176, "electrons": "3 σ", "spin": 1, "S²": 0.75, "highest_filled_level_eV": -2.48, "dipole_D": 4.56, "starts_tried": 6}, {"distance_Å": 0.5, "screening": 0.156, "electrons": "3 σ", "spin": 1, "S²": 0.75, "highest_filled_level_eV": -2.44, "dipole_D": 4.41, "starts_tried": 6}, {"distance_Å": 0.6, "screening": 0.128, "electrons": "3 σ", "spin": 1, "S²": 0.75, "highest_filled_level_eV": -2.7, "dipole_D": 3.31, "starts_tried": 6}, {"distance_Å": 0.7, "screening": 0.107, "electrons": "3 σ", "spin": 1, "S²": 0.75, "highest_filled_level_eV": -3.18, "dipole_D": 2.51, "starts_tried": 6}, {"distance_Å": 0.8, "screening": 0.0909, "electrons": "3 σ", "spin": 1, "S²": 0.75, "highest_filled_level_eV": -3.78, "dipole_D": 1.96, "starts_tried": 6}, {"distance_Å": 0.9, "screening": 0.0763, "electrons": "3 σ", "spin": 1, "S²": 0.75, "highest_filled_level_eV": -4.43, "dipole_D": 1.56, "starts_tried": 5}, {"distance_Å": 1.0, "screening": 0.0633, "electrons": "3 σ", "spin": 1, "S²": 0.75, "highest_filled_level_eV": -5.06, "dipole_D": 1.25, "starts_tried": 5}, {"distance_Å": 1.1, "screening": 0.052, "electrons": "3 σ", "spin": 1, "S²": 0.75, "highest_filled_level_eV": -5.64, "dipole_D": 1.01, "starts_tried": 5}, {"distance_Å": 1.2, "screening": 0.0423, "electrons": "3 σ", "spin": 1, "S²": 0.75, "highest_filled_level_eV": -6.13, "dipole_D": 0.82, "starts_tried": 5}, {"distance_Å": 1.3, "screening": 0.034, "electrons": "3 σ", "spin": 1, "S²": 0.75, "highest_filled_level_eV": -6.55, "dipole_D": 0.66, "starts_tried": 5}, {"distance_Å": 1.4, "screening": 0.0271, "electrons": "3 σ", "spin": 1, "S²": 0.75, "highest_filled_level_eV": -6.89, "dipole_D": 0.53, "starts_tried": 5}, {"distance_Å": 1.5, "screening": 0.0214, "electrons": "3 σ", "spin": 1, "S²": 0.75, "highest_filled_level_eV": -7.16, "dipole_D": 0.43, "starts_tried": 5}, {"distance_Å": 1.6, "screening": 0.0167, "electrons": "3 σ", "spin": 1, "S²": 0.75, "highest_filled_level_eV": -7.37, "dipole_D": 0.34, "starts_tried": 5}, {"distance_Å": 1.8, "screening": 0.0099, "electrons": "3 σ", "spin": 1, "S²": 0.75, "highest_filled_level_eV": -7.66, "dipole_D": 0.21, "starts_tried": 5}, {"distance_Å": 2.0, "screening": 0.00566, "electrons": "3 σ", "spin": 1, "S²": 0.75, "highest_filled_level_eV": -7.82, "dipole_D": 0.13, "starts_tried": 5}, {"distance_Å": 2.2, "screening": 0.00315, "electrons": "3 σ", "spin": 1, "S²": 0.75, "highest_filled_level_eV": -7.91, "dipole_D": 0.08, "starts_tried": 4}]}, "convergence_with_the_basis": [{"distance_Å": 0.05, "r²SCAN_eV": {"double_zeta": 468.7, "triple_zeta": 468.7, "quadruple_zeta": 468.7}, "triple_over_quadruple_in_%": 0.0}, {"distance_Å": 0.07, "r²SCAN_eV": {"double_zeta": 306.8, "triple_zeta": 306.8, "quadruple_zeta": 306.8}, "triple_over_quadruple_in_%": 0.0}, {"distance_Å": 0.3, "r²SCAN_eV": {"double_zeta": 26.97, "triple_zeta": 26.85, "quadruple_zeta": 26.82}, "triple_over_quadruple_in_%": 0.1}, {"distance_Å": 0.8, "r²SCAN_eV": {"double_zeta": 3.311, "triple_zeta": 3.271, "quadruple_zeta": 3.264}, "triple_over_quadruple_in_%": 0.2}], "against_VASP": {"about": "How close VASP's PAW files can come. These are other runs than those above: r²SCAN without spin and with Fermi smearing of 0.3 eV, for the pair and its atoms, so that both codes treat spin and occupations alike. The values are free energies. VASP had its PBE-made files, a cubic box of 11 Å and the stated cutoff. Its error is against PySCF with all electrons, and includes those of its frozen cores, its overlapping spheres, its cutoff and its box, and that of PySCF's basis. The box's reached 3.5% in tests with Cs, at 3 eV. VASP's error is given as a percentage only where the all-electron repulsion is over 3 eV. A null is a run that didn't converge or finish, as VASP's may not where its spheres overlap far.", "values": [{"distance_Å": 0.2, "all_electrons_eV": 59.49, "VASP_eV": {"H and He at 400 eV": 71.59, "H_h_GW and He_GW at 900 eV": 69.67}, "error_in_%": {"H and He at 400 eV": 20.3, "H_h_GW and He_GW at 900 eV": 17.1}}, {"distance_Å": 0.25, "all_electrons_eV": 38.24, "VASP_eV": {"H and He at 400 eV": 46.22, "H_h_GW and He_GW at 900 eV": 45.03}, "error_in_%": {"H and He at 400 eV": 20.9, "H_h_GW and He_GW at 900 eV": 17.8}}, {"distance_Å": 0.3, "all_electrons_eV": 25.9, "VASP_eV": {"H and He at 400 eV": 30.87, "H_h_GW and He_GW at 900 eV": 30.23}, "error_in_%": {"H and He at 400 eV": 19.2, "H_h_GW and He_GW at 900 eV": 16.7}}, {"distance_Å": 0.35, "all_electrons_eV": 18.36, "VASP_eV": {"H and He at 400 eV": 21.24, "H_h_GW and He_GW at 900 eV": 20.95}, "error_in_%": {"H and He at 400 eV": 15.7, "H_h_GW and He_GW at 900 eV": 14.1}}, {"distance_Å": 0.4, "all_electrons_eV": 13.57, "VASP_eV": {"H and He at 400 eV": 15.1, "H_h_GW and He_GW at 900 eV": 15.01}, "error_in_%": {"H and He at 400 eV": 11.3, "H_h_GW and He_GW at 900 eV": 10.6}}, {"distance_Å": 0.45, "all_electrons_eV": 10.42, "VASP_eV": {"H and He at 400 eV": 11.14, "H_h_GW and He_GW at 900 eV": 11.15}, "error_in_%": {"H and He at 400 eV": 6.9, "H_h_GW and He_GW at 900 eV": 7.0}}, {"distance_Å": 0.5, "all_electrons_eV": 8.255, "VASP_eV": {"H and He at 400 eV": 8.535, "H_h_GW and He_GW at 900 eV": 8.582}, "error_in_%": {"H and He at 400 eV": 3.4, "H_h_GW and He_GW at 900 eV": 4.0}}, {"distance_Å": 0.6, "all_electrons_eV": 5.527, "VASP_eV": {"H and He at 400 eV": 5.532, "H_h_GW and He_GW at 900 eV": 5.563}, "error_in_%": {"H and He at 400 eV": 0.1, "H_h_GW and He_GW at 900 eV": 0.6}}, {"distance_Å": 0.7, "all_electrons_eV": 3.928, "VASP_eV": {"H and He at 400 eV": 3.928, "H_h_GW and He_GW at 900 eV": 3.924}, "error_in_%": {"H and He at 400 eV": 0.0, "H_h_GW and He_GW at 900 eV": -0.1}}, {"distance_Å": 0.8, "all_electrons_eV": 2.888, "VASP_eV": {"H and He at 400 eV": 2.897, "H_h_GW and He_GW at 900 eV": 2.886}}]}, "notes_on_the_results": {"doubts": ["ωB97M-V didn't converge to a low state at 0.05, 0.125, 0.3 Å."]}, "run_times": ["a free atom's levels in PySCF, in r²SCAN and then Hartree–Fock, to choose its frozen core, 2 runs (1 atoms): 2 s each on 16 vCPUs (AMD EPYC).", "all-electron runs of a free atom in PySCF: a search of its configurations in r²SCAN, and then LDA, PBE0, ωB97M-V, Hartree–Fock, MP2 and CCSD(T), 2 runs (1 atoms): 6 to 9 s each on 16 vCPUs (AMD EPYC).", "all-electron runs of the pair at each distance in PySCF: a search of its configurations in r²SCAN, and then LDA, PBE0, ωB97M-V, Hartree–Fock, MP2 and CCSD(T) (2 atoms): 124 s on 16 vCPUs (AMD EPYC).", "a search of the pair's configurations, in all-electron Hartree–Fock in PySCF (2 atoms): 7 s on 16 vCPUs (AMD EPYC).", "all-electron r²SCAN single points without spin in PySCF, of the pair and its atoms (2 atoms): 6 s on 16 vCPUs (AMD EPYC)."]}